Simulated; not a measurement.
{"formula": "Mg5Pd4Ag", "space_group": "P4/mmm", "property": "orbital make-up of the electronic states", "method": {"name": "r²SCAN, with Löwdin's projections of the states", "program": "our DFT code", "known_error": "In our tests on 61 crystals, our DFT code and VASP agreed within 0.05 eV on a centre and 1 point on a share nine times in ten, but another choice of orbitals often changes a share by 10 to 60% of itself, and typically moves a centre by 0.1 eV, or by 0.3 for an early metal's d and 0.7 for a metal's p."}, "notes": ["Our DFT code projects the states on free atoms' orbitals, made orthogonal by Löwdin's method, and our own script averages over energy, so counts and shares are approximate.", "A shell's centre is the mean energy of the middle 80% of its filled states, over all its element's atoms, and its marks are the means around their 10% and 90% points. Its count includes its share of the bonds, so a formally empty shell has one too.", "Energies are from the Fermi level, and states are counted down to −12 eV. A shell may have gaps between its marks, so its centre is a mean and needn't be a level. Weight in a distant band can pull a mark far out, and the centre too.", "Densities of states are of both spins, and are converged to about 5%, except beside narrow peaks and in dips. Those at the Fermi level are averaged over about 0.1 eV, so beside a steep edge they take in its tail."], "caution": "Some of these results are doubtful; see the notes after them.", "structure": {"cell": {"a": 3.141, "c": 16.386}, "sites": [["Mg", "1a", 0, 0, 0], ["Mg", "2g", 0, 0, 0.1945], ["Mg", "2g", 0, 0, 0.3888], ["Pd", "2h", 0.5, 0.5, 0.0968], ["Pd", "2h", 0.5, 0.5, 0.2917], ["Ag", "1d", 0.5, 0.5, 0.5]], "relaxed_in": "r²SCAN", "starting_structure": "a calculated one from the Alexandria database"}, "values": {"filled_shells": {"Pd 4d": {"electrons_per_atom": 9.7, "centre_eV": -3.23, "lower_mark_eV": -4.4, "upper_mark_eV": -2.2}, "Ag 4d": {"electrons_per_atom": 9.9, "centre_eV": -5.36, "lower_mark_eV": -6.0, "upper_mark_eV": -4.5}}, "states_at_the_fermi_level_per_eV_per_atom": 0.34, "mean_states_per_eV_per_atom_in_ranges_from_the_fermi_level": {"−1.5 to 0 eV": 0.27, "−0.3 to 0 eV": 0.34, "0 to 0.3 eV": 0.33, "0 to 1.5 eV": 0.3}, "shares_at_the_fermi_level_percent": {"Pd 4d": 22, "Ag 4d": 1, "the rest": 77}, "states_at_the_fermi_level_per_eV_per_atom_of_its_element": {"Pd 4d": 0.19, "Ag 4d": 0.029}}, "ground_state": {"method": "r²SCAN", "program": "our DFT code", "energy_above_hull_meV_per_atom": 0, "magnetic_order": "none"}, "notes_on_the_results": {"notes": ["Within 1.5 eV of the Fermi level the density of states, per eV and atom and averaged over about 0.1 eV, is highest (0.36) at −0.15 eV. Within 1.5 eV of the Fermi level it is lowest (0.22) at −1.25 eV.", "The rest of the states lies in shells that aren't named, such as most elements' outer s, or in no orbital, as between the atoms. At the Fermi level it is so large that the named shells are a poor description. Most metals' empty p shells aren't projected on, so their neighbours' counts and shares take in part of that weight."]}, "run_times": {"this_property": ["Our DFT code, r²SCAN single point with density of states (10 atoms, 363 k-points, 1,764-point k-mesh for the density of states): 16 s on 16 vCPUs (AMD EPYC)."]}}